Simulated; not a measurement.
{"formula": "BaPt2Zn9", "space_group": "I4_1/amd", "property": "relaxed structure and formation energy", "method": {"name": "r²SCAN", "program": "dft", "known_error": "On alloys and other crystals with few anions or none in our tests, it missed measured formation enthalpies by 0.05 eV per atom and volumes by 1.5% on average. Its competing phases and elements may have used any of our builds. Put on one zero, their energies agreed within 0.13 meV per atom in nine of ten, but about one magnetic run in fifty ended in another state."}, "notes": ["A learned potential took the relaxation's first steps, and DFT finished it. No distortion of lower symmetry was looked for, except any that an order of spins or orbitals brings, so the crystal may be unstable against one.", "The values with spin–orbit coupling rest on a further run, with no atom moved. All the others leave it out.", "The hull is built from a list of measured and predicted phases of these elements, in the same method. Most of those were relaxed by a learned potential and then loosely by DFT, which in a few left the potential's cell as it was.", "In our tests the cohesive energies of 22 transition metals missed by 0.4 eV per atom on average, and a compound carries its elements' errors in proportion.", "The states at the Fermi level are averaged over about 0.1 eV.", "A label such as Zn1 counts that element's sites, in the structure's order.", "The formation energy is relative to bcc Ba, fcc Pt and hcp Zn.", "Our list of phases has no other structure of this formula, so none was compared."], "values": {"formation_energy_eV_per_atom": -0.422, "energy_above_hull_meV_per_atom": 0, "cohesive_energy_eV_per_atom": 2.64, "band_gap_eV": 0.0, "states_at_fermi_level_per_eV_per_atom": 0.47, "unenhanced_sommerfeld_coefficient_mJ_per_K2_per_mol_of_atoms": 1.12, "density_g_per_cm3": 9.21, "volume_Å3_per_atom": 16.77, "magnetic_order": "none", "formation_energy_with_spin_orbit_eV_per_atom": -0.415, "band_gap_with_spin_orbit_eV": 0.0, "states_at_fermi_level_with_spin_orbit_per_eV_per_atom": 0.44, "dimensions_of_bonding": 3, "is_polar": false, "nearest_neighbours_Å": {"Pt–Zn": 2.6, "Ba–Zn": 3.41}, "neighbours": {"Ba": "18 Zn (8 at 3.41, 8 at 3.42 and 2 at 3.50 Å) and 4 Pt at 3.75 Å", "Pt": "10 Zn (4 at 2.60, 4 at 2.65 and 2 at 2.82 Å) and 2 Ba at 3.75 Å", "Zn1": "4 Pt at 2.82 Å, 8 Zn at 2.92 Å and 2 Ba at 3.50 Å", "Zn2": "2 Pt at 2.60 and 2.65 Å, 8 Zn at 2.66 to 2.92 Å and 2 Ba at 3.41 and 3.42 Å"}, "lowest_mixture_of_other_formulas": [{"formula": "BaZn13", "space_group": "Fm-3c", "share_of_atoms": 0.438, "formation_energy_eV_per_atom": -0.216, "structure_is_from": "the Materials Project"}, {"formula": "BaPt4Zn9", "space_group": "I4/mcm", "share_of_atoms": 0.438, "formation_energy_eV_per_atom": -0.542, "structure_is_by_analogy": true}, {"formula": "BaPt2Zn3", "space_group": "Cmcm", "share_of_atoms": 0.125, "formation_energy_eV_per_atom": -0.664, "structure_is_from": "Alexandria"}], "energy_above_that_mixture_meV_per_atom": -7}, "structure": {"origin_choice": 2, "cell": {"a": 10.725, "c": 6.998}, "sites": [["Ba", "4a", 0, 0.75, 0.125], ["Pt", "8d", 0, 0, 0.5], ["Zn", "4b", 0, 0.25, 0.375], ["Zn", "32i", 0.1248, 0.0408, 0.1884]], "relaxed_in": "r²SCAN", "before_relaxation": {"source": "a calculated one from the Alexandria database", "space_group": "I4_1/amd", "origin_choice": 2, "cell": {"a": 10.856, "c": 7.08}, "sites": [["Ba", "4a", 0, 0.75, 0.125], ["Pt", "8d", 0, 0, 0.5], ["Zn", "4b", 0, 0.25, 0.375], ["Zn", "32i", 0.1239, 0.0416, 0.1866]]}}, "notes_on_the_results": {"notes": ["The relaxed crystal is itself among the listed phases, one from Alexandria.", "No lower state came from starting with parallel spins."]}, "run_times": {"relaxation_and_ground_state": ["The learned potential PET-MAD, first guess at the structure, which DFT may not use (24 atoms): 19 s on 4 vCPUs (AMD EPYC).", "r²SCAN single point, 2 runs (24 atoms): 31 s (96 k-points, light settings) and 48 s (32 k-points, spin-polarised) on 4 vCPUs (Intel Xeon).", "r²SCAN single point, 3 runs (24 atoms): from 15 s (256 k-points) to 23 s (96 k-points, spin-polarised, light settings) on 16 vCPUs (Intel Xeon), summing to 57 s.", "r²SCAN relaxation (24 atoms, 96 k-points, 6 steps): 41 s on 16 vCPUs (Intel Xeon).", "r²SCAN single point with band energies (24 atoms, 108 k-points, bands at 72 k-points): 28 s on 16 vCPUs (Intel Xeon).", "r²SCAN single point with density of states (24 atoms, 45 k-points, 360-point k-mesh for the density of states): 33 s on 16 vCPUs (Intel Xeon).", "r²SCAN+SOC single point with density of states (24 atoms, 45 k-points, 360-point k-mesh for the density of states): 64 s on 16 vCPUs (Intel Xeon).", "Together these used 66 vCPU-minutes."]}}